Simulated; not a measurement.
{"formula": "Y2MgP", "space_group": "R-3m", "property": "electric field gradients and quadrupole couplings", "method": {"name": "r²SCAN+rVV10", "program": "dft", "known_error": "In our tests on 74 crystals, 83 quadrupole couplings of various elements lay typically 10% from the measured ones, and within 25% four times in five, though small ones can be far off."}, "notes": ["The gradients are for atoms at rest. Vzz is the tensor's principal value of largest size. A coupling is the size of eQVzz/h, for the isotope's tabulated quadrupole moment Q (Stone, IAEA, INDC(NDS)-0833, 2021)."], "caution": "Some of these results are doubtful; see the notes after them.", "structure": {"cell": {"a": 3.857, "c": 25.298}, "sites": [["Y", "6c", 0, 0, 0.2301], ["Mg", "3a", 0, 0, 0], ["P", "3b", 0, 0, 0.5]], "relaxed_in": "r²SCAN+rVV10", "starting_structure": "a calculated one from the Alexandria database"}, "values": {"sites": {"Y": {"Vzz_1e21_V_per_m2": 2.17, "asymmetry": 0.0}, "Mg": {"Vzz_1e21_V_per_m2": -1.77, "asymmetry": 0.0, "Vzz_axis": "along c", "isotope": "25Mg", "quadrupole_coupling_size_MHz": 8.53, "highest_NQR_line_MHz": 2.56}, "P": {"Vzz_1e21_V_per_m2": 1.05, "asymmetry": 0.0}}}, "ground_state": {"method": "r²SCAN+rVV10", "program": "dft", "energy_above_hull_meV_per_atom": 126, "magnetic_order": "none"}, "notes_on_the_results": {"notes": ["At Y and P, a coarser mesh of k-points may change the gradient by up to a quarter, or by 0.04 × 10²¹ V/m² where it is small."]}, "run_times": {"this_property": ["r²SCAN+rVV10 single point with electric field gradients, 2 runs (4 atoms): 7 s (4,624 k-points) and 17 s (10,800 k-points) on 16 vCPUs (AMD EPYC)."]}}